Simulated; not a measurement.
{"property": "binding energies and charge levels of a defect pair", "host": "litharge-type SnO", "formula": "SnO", "space_group": "P4/nmm", "defect": "a vacancy of O next to a vacancy of O", "symbol": "v_O–v_O", "method": "The defects' values and the gaps are calculated by DFT, and not measured. The main ones are the hybrid HSE06's, with r²SCAN's beside them where those were obtained. The program is the DFT code, a plane-wave PAW code, at 420 eV, with one mean-value k-point in each supercell. In every functional the cell is held at r²SCAN's lattice, and the host's sites and the distances between them are r²SCAN's. At each charge r²SCAN relaxed many starts in the small cell (sites, bonds made or broken, spins and random moves), and the best of those in the main cell. HSE06 then relaxed the best few at the charges that might be stable, with further starts where a carrier might settle on one atom. Charged cells have Kumagai and Oba's correction (Phys. Rev. B 89, 195205), by our own code, with the static permittivity. Band edges are the perfect crystal's in the same functional, a hybrid's from a coarse mesh plus r²SCAN's change to a fine one, and they aren't shifted to the measured gap. As a check of the size, r²SCAN's lowest structures were relaxed again in the large cell. There is no spin–orbit coupling, dispersion term or vibrational energy. Each run's spin is collinear and fixed. Open shells with no net spin were tried only on dangling bonds in a covalent crystal, or where some moments had turned over by themselves. Holes on separate anions were mostly tried only with parallel spins, so their net spin is undecided.", "known_error": "Against 60 measured levels of pairs, most of them in Si and none a deep one in an oxide, this method's HSE06 missed by 0.09 eV on average and by at most 0.42, so close levels or spins may be in the wrong order, and 14 of the 60 came out metastable or at or beyond a band's edge. Against 18 measured binding energies HSE06 missed by 0.21 eV on average and by at most 0.74, nearly always binding too strongly. Other functionals' values weren't checked against measurements. Levels in wide-gap oxides and nitrides are probably less sure, since they move with the share of exact exchange. The large cell moved about 95% of r²SCAN's levels and bindings by 0.09 eV or less, though it tends to move a layered host's further. Searching 61 defects again, with three times the random moves, found a lower state in HSE06 for 5 of them, by 0.2 to 0.5 eV, and at 7 of 183 stable charges.", "definitions": "The two parts are nearest neighbours of their kinds of site, and an interstitial lies beside its partner or on an atom beside it. A binding energy is the separate parts' energy less the pair's, so it's positive where they attract. At a fixed charge the parts share it in the cheapest way that their counted states allow, which may leave a hole (h⁺) or an electron (e⁻) to the crystal. At a given Fermi level each has its own stable charge, and electrons come and go at that level. A neutral defect is the lowest of its neutral state and its charged ones with their carriers given to the crystal, at the band's edge or self-trapped. Each charge has the lowest sites, shape and spin that were found for it, so a level may join states on unlike sites. Levels are thermodynamic. Stable charges, structures and unlabelled values are HSE06's. A level at or just beyond an edge is of a localised state, and may lie inside the real gap, above all where HSE06's is too narrow. Another functional's values are for the same charges, from its own valence band, and may lie outside its own gap. They're left out where no such state was obtained in it, or its lowest isn't counted. A state isn't counted if a carrier has over 30% of its weight spread on the far half of the atoms, so shallow, hydrogen-like levels are missing, and such a donor or acceptor shows as charged across the gap. Nor is one in which the host breaks down at an extreme charge, by joining its anions with more holes than the parts bring or by further atoms leaving their sites, though most that have a milder charge's shape do count, as do most pairs with v_O at +2. Such states weren't searched in full. A state's energy is its cell's less the perfect cell's, with its electrons exchanged at the valence band's top and no reservoir for its atoms. Its nearest atoms are in Å from its middle. An atom's moment is the spin in its share of the cell, which can be a neighbour's dangling bond's. A small v is a vacancy.", "notes_with_values_in_HSE06_unless_they_name_another_method": [], "band_gap_eV": {"HSE06": 0.61, "r2SCAN": 0.37}, "binding_energies": {"at_fixed_charge": [{"reaction": "v_O(0) + v_O(+2) → v_O–v_O(+2)", "binding_eV": {"HSE06": 0.53, "r2SCAN": 0.54, "r2SCAN_in_the_large_cell": 0.52}}, {"reaction": "v_O(0) + v_O(0) → v_O–v_O(0)", "binding_eV": {"HSE06": 0.57, "r2SCAN": 0.56, "r2SCAN_in_the_large_cell": 0.53}}], "by_fermi_level_in_HSE06": [{"fermi_level": "the valence band's top", "reaction": "v_O(+2) + v_O(+2) + 2 e⁻ → v_O–v_O(+2)", "binding_eV": {"HSE06": -0.02}}, {"fermi_level": "mid-gap", "reaction": "v_O(0) + v_O(0) → v_O–v_O(0)", "binding_eV": {"HSE06": 0.57}}, {"fermi_level": "the conduction band's bottom", "reaction": "v_O(0) + v_O(0) → v_O–v_O(0)", "binding_eV": {"HSE06": 0.57}}], "between_neutral_defects_in_HSE06": {"binding_eV": {"HSE06": 0.57}, "with_their_carriers_in_the_crystal": []}}, "stable_charges_in_HSE06": [2, 0], "charge_transition_levels": [{"transition": "(+2/0)", "above_valence_band_eV": {"HSE06": 0.26, "r2SCAN": 0.04, "r2SCAN_in_the_large_cell": 0.06}, "below_conduction_band_in_HSE06_eV": 0.36}], "levels_of_metastable_charges_between": [{"transition": "(+2/+1)", "above_valence_band_eV": {"HSE06": 0.27, "r2SCAN": 0.04, "r2SCAN_in_the_large_cell": 0.06}, "below_conduction_band_in_HSE06_eV": 0.34}, {"transition": "(+1/0)", "above_valence_band_eV": {"HSE06": 0.24, "r2SCAN": 0.04, "r2SCAN_in_the_large_cell": 0.06}, "below_conduction_band_in_HSE06_eV": 0.37}], "parts_alone": {"v_O": {"stable_charges_in_HSE06": [2, 0], "charge_transition_levels": [{"transition": "(+2/0)", "above_valence_band_eV": {"HSE06": 0.28, "r2SCAN": 0.05, "r2SCAN_in_the_large_cell": 0.06}, "below_conduction_band_in_HSE06_eV": 0.34}], "levels_of_metastable_charges_between": [{"transition": "(+2/+1)", "above_valence_band_eV": {"HSE06": 0.35, "r2SCAN": 0.09, "r2SCAN_in_the_large_cell": 0.12}, "below_conduction_band_in_HSE06_eV": 0.26}, {"transition": "(+1/0)", "above_valence_band_eV": {"HSE06": 0.2, "r2SCAN": 0.0, "r2SCAN_in_the_large_cell": 0.01}, "below_conduction_band_in_HSE06_eV": 0.41}]}}, "states": [{"method": "HSE06", "charge": 4, "stable_for_fermi_levels_eV": null, "net_spin_μB": 0, "structure": "A 4-fold site of O is empty. A 4-fold site of O is empty. The two empty sites are 2.69 Å apart.", "energy_eV": {"HSE06": 1137.065}, "of_which_Kumagai_Oba_correction_eV": 0.942}, {"method": "HSE06", "charge": 3, "stable_for_fermi_levels_eV": null, "net_spin_μB": 1, "structure": "A 4-fold site of O is empty. A 4-fold site of O is empty. The two empty sites are 2.69 Å apart. Its largest moments, in μB, are 0.28 on Sn and 0.28 on Sn.", "energy_eV": {"HSE06": 1136.516}, "of_which_Kumagai_Oba_correction_eV": 0.467}, {"method": "HSE06", "charge": 2, "stable_for_fermi_levels_eV": [0.0, 0.26], "net_spin_μB": 0, "structure": "A 4-fold site of O is empty. A 4-fold site of O is empty. The two empty sites are 2.69 Å apart.", "energy_eV": {"HSE06": 1136.274}, "of_which_Kumagai_Oba_correction_eV": 0.145, "nearest_atoms": ["Sn -0.86 -0.95 1.14", "Sn 0.86 0.95 -1.14", "Sn -2.95 0.89 -1.21", "Sn 2.95 -0.89 1.21", "O -2.65 2.64 -0.01", "O 2.66 -2.64 0.01", "Sn -0.97 3.05 1.24", "Sn 0.97 -3.05 -1.24", "O -0.76 -2.84 0.03", "O 0.76 2.84 -0.03", "O -2.75 -0.87 0.07", "O 2.75 0.87 -0.07"], "next_state_found": {"method": "HSE06", "higher_by_eV": {"HSE06": 0.06}, "net_spin_μB": 0, "structure": "A 4-fold site of O is empty. A 4-fold site of O is empty. The two empty sites are 2.69 Å apart."}}, {"method": "HSE06", "charge": 1, "stable_for_fermi_levels_eV": null, "net_spin_μB": 1, "structure": "A 4-fold site of O is empty. A 4-fold site of O is empty. The two empty sites are 2.69 Å apart. Its largest moments, in μB, are 0.12 on Sn and 0.12 on Sn.", "energy_eV": {"HSE06": 1136.544}, "of_which_Kumagai_Oba_correction_eV": 0.0}, {"method": "HSE06", "charge": 0, "stable_for_fermi_levels_eV": [0.26, 0.61], "net_spin_μB": 0, "structure": "A 4-fold site of O is empty. A 4-fold site of O is empty. The two empty sites are 2.69 Å apart.", "energy_eV": {"HSE06": 1136.787}, "of_which_Kumagai_Oba_correction_eV": 0, "nearest_atoms": ["Sn -0.78 -0.79 1.08", "Sn 0.78 0.79 -1.09", "Sn -2.86 0.94 -1.16", "Sn 2.86 -0.95 1.17", "Sn -0.95 2.87 1.16", "Sn 0.95 -2.87 -1.16", "O 2.81 0.91 -0.01", "O -2.81 -0.91 0.01", "O -2.82 2.82 -0.01", "O 2.82 -2.82 0.01", "O 0.91 2.86 0.00", "O -0.91 -2.86 0.00"], "next_state_found": {"method": "HSE06", "higher_by_eV": {"HSE06": 0.08}, "net_spin_μB": 0, "structure": "A 4-fold site of O is empty. A 4-fold site of O is empty. The two empty sites are 2.69 Å apart."}}], "search": {"charges_tried": [-2, -1, 0, 1, 2, 3, 4], "r2SCAN_relaxations_in_the_small_cell": 297, "r2SCAN_relaxations_in_the_main_cell": 29, "HSE06_relaxations": 11}, "host_crystal": {"lattice": "relaxed in r²SCAN", "primitive_cell_Å": ["3.8076 0.0000 0.0000", "0.0000 3.8076 0.0000", "0.0000 0.0000 4.9395"], "atoms_Å": ["Sn 0.9519 0.9519 1.1471", "Sn 2.8557 2.8557 3.7924", "O 2.8557 0.9519 0.0000", "O 0.9519 2.8557 0.0000"], "static_permittivity_in_r2SCAN_xx_yy_zz": [20.8, 20.8, 11.6], "supercells": {"small": {"atoms": 72, "nearest_image_Å": 11.3}, "main": {"atoms": 120, "nearest_image_Å": 13, "matrix": [[-1, -2, 2], [2, 1, 2], [-2, 3, 0]], "k_point": [0.23, -0.23, -0.25]}, "large": {"atoms": 240, "nearest_image_Å": 17}}}, "run_times": ["search of many r²SCAN relaxations, four at a time, in the small cell, 10 runs (70 to 71 atoms): 610 to 1,457 s each on 16 vCPUs (AMD EPYC).", "r²SCAN relaxation, in the main cell, 32 runs: 53 to 265 s each on 8 vCPUs (AMD EPYC).", "HSE06 band edges, in the primitive cell (4 atoms): 7 s on 32 vCPUs (AMD EPYC).", "r²SCAN band edges, in the primitive cell, 2 runs (4 atoms): 6 to 8 s each on 32 vCPUs (AMD EPYC).", "HSE06 relaxation, in the main cell, 12 runs: 6 to 10 s each on one H100.", "r²SCAN relaxation, in the large cell, 5 runs: 5 to 9 s each on one H100."]}